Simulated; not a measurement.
{"formula": "Sc6AsO12", "space_group": "R-3", "property": "orbital make-up of the electronic states", "method": {"name": "r²SCAN, with Löwdin's projections of the states", "program": "our DFT code", "known_error": "In our tests on 61 crystals, our DFT code and VASP agreed within 0.05 eV on a centre and 1 point on a share nine times in ten, but another choice of orbitals often changes a share by 10 to 60% of itself, and typically moves a centre by 0.1 eV, or by 0.3 for an early metal's d and 0.7 for a metal's p."}, "notes": ["Our DFT code projects the states on free atoms' orbitals, made orthogonal by Löwdin's method, and our own script averages over energy, so counts and shares are approximate.", "A shell's centre is the mean energy of the middle 80% of its filled states, over all its element's atoms, and its marks are the means around their 10% and 90% points. Its count includes its share of the bonds, so a formally empty shell has one too.", "What a shell has below the lowest energy that is counted, as in the 2s bands of N, O and F, is left out, so its count can be short.", "Energies are from the Fermi level, and states are counted down to −12 eV, or −17 for As 4s. A shell may have gaps between its marks, so its centre is a mean and needn't be a level. Weight in a distant band can pull a mark far out, and the centre too.", "Densities of states are of both spins, and are converged to about 5%, except beside narrow peaks and in dips. Those at the Fermi level are averaged over about 0.1 eV, so beside a steep edge they take in its tail.", "The rest of the states lies in shells that aren't named, such as most elements' outer s, or in no orbital, as between the atoms. Most metals' empty p shells aren't projected on, so their neighbours' counts and shares take in part of that weight.", "The d shell of Sc is wide enough to take in part of the neighbours' states, so its weight in the filled states and at the Fermi level can be too high.", "The remaining notes are on the crystal's structure and ground state.", "r²SCAN can give a metal moments that are too large, or that the real one lacks, and can choose the wrong order."], "caution": "The crystal's structure or ground state is in some doubt; see the notes after the results.", "structure": {"cell": {"a": 9.1, "c": 8.654}, "sites": [["Sc", "18f", 0.0471, 0.2598, 0.6485], ["As", "3a", 0, 0, 0], ["O", "18f", 0.0319, 0.2208, 0.3989], ["O", "18f", 0.0398, 0.1886, 0.8877]], "relaxed_in": "r²SCAN", "starting_structure": "a calculated one from the Alexandria database"}, "values": {"filled_shells": {"Sc 3d": {"electrons_per_atom": 1.2, "centre_eV": -2.49, "lower_mark_eV": -4.2, "upper_mark_eV": -0.8}, "As 4s": {"electrons_per_atom": 0.6, "centre_eV": -8.79, "lower_mark_eV": -9.0, "upper_mark_eV": -7.7}, "As 4p": {"electrons_per_atom": 1.1, "centre_eV": -5.11, "lower_mark_eV": -5.4, "upper_mark_eV": -3.6}, "O 2p": {"electrons_per_atom": 4.9, "centre_eV": -2.08, "lower_mark_eV": -4.3, "upper_mark_eV": -0.5}}, "states_at_the_fermi_level_per_eV_per_atom": 0.4, "mean_states_per_eV_per_atom_in_ranges_from_the_fermi_level": {"−1.5 to 0 eV": 0.85, "−0.3 to 0 eV": 0.5, "0 to 0.3 eV": 0.17, "0 to 1.5 eV": 0.033}, "shares_at_the_fermi_level_percent": {"O 2p": 94, "Sc 3d": 4, "the rest": 2}, "states_at_the_fermi_level_per_eV_per_atom_of_its_element": {"Sc 3d": 0.052, "As 4s": 0.002, "As 4p": 0.003, "O 2p": 0.6}}, "ground_state": {"method": "r²SCAN", "program": "our DFT code", "energy_above_hull_meV_per_atom": 63, "magnetic_order": "ferromagnetic"}, "notes_on_the_results": {"notes": ["Within 1.5 eV of the Fermi level the density of states, per eV and atom and averaged over about 0.1 eV, is highest (1.05) at −0.75 eV. Within 1.5 eV of the Fermi level it is lowest (0.000) at the upper end of that range.", "The remaining notes are on the crystal's structure and ground state.", "The ground state's Fermi level lies about 0.1 eV below a gap of about 4.2 eV, with 1 hole between them for every 19 atoms. The crystal's carriers and moments are those of holes in its anions' p bands. A functional without exact exchange spreads such holes too far, and so can a hybrid on the same symmetric structure. A real crystal would probably trap them, on single anions or in bonds between two, and not be a magnetic metal."]}, "run_times": {"this_property": ["Our DFT code, r²SCAN single point with density of states (19 atoms, 6×6×6 k-mesh, 11×11×11 k-mesh for the density of states, spin-polarised): 84 s on 16 vCPUs (AMD EPYC)."]}}